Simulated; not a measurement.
{"formula": "Cs3Rb4NaI8", "space_group": "R-3m", "property": "relaxed structure and formation energy", "method": {"name": "r²SCAN+rVV10", "program": "our DFT code"}, "notes": ["A learned potential took the relaxation's first steps, and DFT finished it. No distortion of lower symmetry was looked for, except any that an order of spins or orbitals brings, so the crystal may be unstable against one.", "The values with spin–orbit coupling rest on a further run, with no atom moved. All the others leave it out. In our tests on six compounds, our DFT code and VASP differed by 0.01 eV per atom on average in the coupling's effect on the formation energy.", "The hull is built from a list of measured and predicted phases of these elements, in the same method. Most of those were relaxed by a learned potential and then loosely by DFT, which in a few left the potential's cell as it was.", "A label such as Rb1 counts that element's sites, in the structure's order.", "The formation energy is relative to bcc Cs, bcc Rb, bcc Na and solid I₂.", "Our list of phases has no other structure of this formula, so none was compared.", "The gap of a halide in r²SCAN+rVV10 is typically 25 to 35% too narrow, by our tests.", "With spin–orbit coupling a gap in r²SCAN+rVV10 is usually too narrow, so it needn't be nearer the real one than the gap without."], "caution": "Some of these results are doubtful; see the notes after them.", "values": {"formation_energy_eV_per_atom": -1.672, "energy_above_hull_meV_per_atom": 43, "cohesive_energy_eV_per_atom": 2.82, "band_gap_eV": 4.2, "density_g_per_cm3": 3.7, "volume_Å3_per_atom": 49.89, "magnetic_order": "none", "formation_energy_with_spin_orbit_eV_per_atom": -1.659, "band_gap_with_spin_orbit_eV": 3.89, "dimensions_of_bonding": 3, "is_polar": false, "nearest_neighbours_Å": {"Na–I": 3.5, "Rb–I": 3.6, "Cs–I": 3.76}, "neighbours": {"Cs": "6 I at 3.76 Å [CsI₆ octahedron, angles 84 to 96°]", "Rb1": "6 I at 3.87 Å [RbI₆ octahedron]", "Rb2": "6 I (2 at 3.60 and 4 at 3.61 Å) [RbI₆ octahedron, angles 84 to 96°]", "Na": "6 I at 3.50 Å [NaI₆ octahedron]", "I1": "3 Rb at 3.60 Å and 3 Cs at 3.76 Å", "I2": "1 Na at 3.50 Å, 3 Rb (2 at 3.61 and 1 at 3.87 Å) and 2 Cs at 3.76 Å"}, "lowest_mixture_of_other_formulas": [{"formula": "RbI", "space_group": "Fm-3m", "share_of_atoms": 0.5, "formation_energy_eV_per_atom": -1.71, "structure_is_from": "the Materials Project"}, {"formula": "CsI", "space_group": "Pm-3m", "share_of_atoms": 0.375, "formation_energy_eV_per_atom": -1.802, "structure_is_from": "the Materials Project"}, {"formula": "NaI", "space_group": "Fm-3m", "share_of_atoms": 0.125, "formation_energy_eV_per_atom": -1.472, "structure_is_from": "the Materials Project"}], "energy_above_that_mixture_meV_per_atom": 43}, "structure": {"cell": {"a": 10.42, "c": 25.47}, "sites": [["Cs", "9d", 0.5, 0, 0.5], ["Rb", "3a", 0, 0, 0], ["Rb", "9e", 0.5, 0, 0], ["Na", "3b", 0, 0, 0.5], ["I", "6c", 0, 0, 0.2553], ["I", "18h", 0.1552, 0.8448, 0.5824]], "relaxed_in": "r²SCAN+rVV10", "before_relaxation": {"source": "a calculated one from the Alexandria database", "space_group": "C2/m", "cell": {"a": 18.452, "b": 10.642, "c": 10.63, "beta": 125.15}, "sites": [["Cs", "2a", 0, 0, 0], ["Cs", "4e", 0.25, 0.25, 0], ["Rb", "2c", 0, 0, 0.5], ["Rb", "2d", 0, 0.5, 0.5], ["Rb", "4f", 0.25, 0.25, 0.5], ["Na", "2b", 0, 0.5, 0], ["I", "4i", 0.2547, 0, 0.2645], ["I", "4i", 0.2557, 0, 0.747], ["I", "8j", 0.0042, 0.2695, 0.2433]]}}, "notes_on_the_results": {"notes": ["The crystal's relaxation began in space group C2/m with 16 atoms in the primitive cell, and ended within 0.03 Å of the higher symmetry of space group R-3m.", "No moments survive from a start with parallel spins.", "Whether the band gap is direct is left open, since the calculated cell is nearly 4 copies of a smaller one, whose bands it folds together."], "on_the_method": {"known_error": "On compounds with a large volume per atom in our tests, it missed measured formation enthalpies by 0.06 eV per atom and volumes by 1.7% on average. Its competing phases and elements may have used any of our builds. Put on one zero, their energies agreed within 0.13 meV per atom in nine of ten, but about one magnetic run in fifty ended in another state."}}, "run_times": {"relaxation_and_ground_state": ["The learned potential PET-MAD, first guess at the structure, which DFT may not use (16 atoms): 8 s on 4 vCPUs (Intel Xeon).", "Our DFT code, r²SCAN+rVV10 single point (16 atoms, 16 k-points, spin-polarised): 16 s on 16 vCPUs (Intel Xeon).", "Our DFT code, r²SCAN+rVV10 single point (16 atoms, 2×2×2 k-mesh): 16 s on 4 vCPUs (Intel Xeon).", "Our DFT code, r²SCAN+rVV10 relaxation, 2 runs (16 atoms): 22 s (16 k-points, 6 steps) and 23 s (48 k-points, 2 steps) on 16 vCPUs (Intel Xeon).", "Our DFT code, r²SCAN+rVV10 single point with band energies, 2 runs (16 atoms, 16 k-points): 12 s (bands at 24 k-points) and 12 s (bands at 5 k-points) on 16 vCPUs (Intel Xeon).", "Our DFT code, r²SCAN+rVV10+SOC single point with band energies, 2 runs (16 atoms, 2×2×2 k-mesh): 23 s (bands at 9 k-points) and 32 s (with a search for the band edges over many further k-points) on 16 vCPUs (Intel Xeon).", "Together these used 39 vCPU-minutes."]}}